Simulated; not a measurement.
{"formula": "BaAl2Te4", "space_group": "I422", "property": "piezoelectric response", "method": {"name": "r²SCAN+rVV10, from the Berry phases and stresses of strained cells, the Born charges and the vibrations at Γ, at 0 K, with the response to a field in r²SCAN", "program": "dft", "known_error": "In our tests of r²SCAN on three crystals like wurtzite, d₃₃ was 2 to 20% from the measured one, and a soft crystal's coefficients, or those whose electrons' and atoms' parts largely cancel, can be much further off."}, "notes": ["The coefficients are the independent ones of one domain, in Voigt's notation, with x along a and y in the plane of a and b. e is for a held strain, and d for a free crystal. Both change sign in the inverted crystal.", "The values leave out spin–orbit coupling.", "The remaining notes are on the crystal's structure and ground state.", "The crystal lies 9 meV per atom above another structure of this formula, a measured one (COD 1536649) in space group P4/nbm.", "The gap in r²SCAN+rVV10 is typically 20 to 30% too narrow, by our tests.", "With spin–orbit coupling a gap in r²SCAN+rVV10 is usually too narrow, so it needn't be nearer the real one than the gap without."], "caution": "Some of these results are doubtful; see the notes after them.", "structure": {"cell": {"a": 8.564, "c": 6.699}, "sites": [["Ba", "2a", 0, 0, 0], ["Al", "4c", 0, 0.5, 0], ["Te", "8j", 0.1676, 0.6676, 0.25]], "relaxed_in": "r²SCAN+rVV10", "starting_structure": "a calculated one from the Materials Project"}, "values": {"largest_longitudinal_e_C_per_m2": 0.0, "largest_longitudinal_d_pC_per_N": 0.0, "largest_shear_d_pC_per_N": 4.3, "size_of_hydrostatic_d_pC_per_N": 0.0, "largest_longitudinal_g_mV_m_per_N": 0.0, "largest_thickness_coupling_k2_percent": 0.0, "largest_shear_thickness_coupling_k2_percent": 0.1, "largest_clamped_film_e31f_C_per_m2": 0.09, "largest_harvesting_figure_GPa": 0.1, "e_C_per_m2": {"e14": -0.09}, "d_pC_per_N": {"d14": -4.3}, "elastic_constants_GPa": {"C11": 40.1, "C12": 17.5, "C13": 16.7, "C33": 66.9, "C44": 20.0, "C66": 15.0}}, "ground_state": {"method": "r²SCAN+rVV10", "program": "dft", "energy_above_hull_meV_per_atom": 9, "magnetic_order": "none"}, "notes_on_the_results": {"notes": ["Its symmetry allows a shear response alone, and no longitudinal one. Of e₁₄, −0.05 comes from the electrons with the atoms held, and −0.04 from the atoms' shifts.", "A plate's most nearly longitudinal thickness vibration has a coupling k² of under 0.1%, however the plate is cut. A shear thickness vibration's k² is up to 0.1%, with the normal along (x, y, z) = (0.55, 0.55, 0.63). Its motion is along (x, y, z) = (0.71, −0.71, 0.00), with an e of 0.04 C/m² in size and a stiffness at zero field of 14.7 GPa. The static permittivity along that normal is 10.0.", "In a film that its substrate holds in the plane, the transverse coefficient e₃₁,f, which is the charge on its faces for a stretch in the plane, is up to 0.09 C/m² in size, with the film's normal along (x, y, z) = (0.39, 0.92, 0.04). With that normal, e₃₁,f is +0.09 C/m² for a stretch along (x, y, z) = (0.64, −0.30, 0.71), against −0.09 for one across that. Of the +0.09, +0.05 comes from the electrons with the atoms held, and +0.04 from the atoms' shifts. The harvesting figure e₃₁,f²/ε is up to 0.10 GPa, with the normal along (x, y, z) = (0.39, 0.92, 0.04), where the film's relative permittivity is 8.8.", "The largest shear coefficient of any cut is 4.3 pC/N in size, with the field along any direction normal to c, and the shear in the plane normal to the field. The crystal isn't polar, so an equal pressure on all sides gives no polarisation.", "No total e here reaches 0.1 C/m², and two programs' values can differ by 0.02 C/m², so e and the figures that follow from it are rough."]}, "run_times": {"this_property": ["r²SCAN+rVV10 finite-difference Γ-point phonons with their ground state (7 atoms, 4×4×4 k-mesh): 41 s on 16 vCPUs (Intel Xeon).", "r²SCAN DFPT permittivity and Born charges with their ground state (7 atoms, 4×4×4 k-mesh, further k-points of its own for the field's response): 66 s on 4 vCPUs (Intel Xeon).", "r²SCAN+rVV10 single point with Berry-phase polarisation, 5 runs (7 atoms, 4×4×4 k-mesh): 11 to 16 s each on 4 vCPUs (Intel Xeon), summing to 67 s.", "Together these used 20 vCPU-minutes."]}}